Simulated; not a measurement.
{"formula": "Y3Ir2", "space_group": "P-3m1", "property": "optical response and colour of a metal", "method": {"name": "r²SCAN", "program": "dft", "known_error": "In our tests on 21 metals, its reflectance near 633 nm missed the measured one by 4 percentage points in the median, but by 19 to 28 in copper, TiN and AuAl₂, and in an earlier test by 38 in VN."}, "notes": ["The spectrum is that of independent particles, without local fields or spin–orbit coupling. The free electrons' damping isn't calculated, but taken as 0.1 eV. The transitions between bands are smeared by 0.1 eV, and their lifetimes, which would smooth peaks and dips, are left out.", "A reflectance is a flat surface's at normal incidence, and the colour is that of its mirror reflection in daylight. They and ε are means over polarisations. The film is free-standing and has that mean ε, and the sunlight is AM1.5G. The sphere is far smaller than the wavelength, and a value for a range is a mean over photon energy.", "The lowest plasmon is taken as the first energy at which ε₁ rises through zero with an ε₂ under 2, or under 5 if that zero is sharp. The strongest peak of energy loss can lie far higher. Over 8 eV ε₁ often grazes zero, so the plasmon can be many eV wide, and another zero could have counted. Its energy hasn't been tested against measurement."], "structure": {"cell": {"a": 4.757, "c": 6.002}, "sites": [["Y", "1a", 0, 0, 0], ["Y", "2d", "1/3", "2/3", 0.3357], ["Ir", "2d", "1/3", "2/3", 0.831]], "relaxed_in": "r²SCAN", "starting_structure": "a calculated one from the Alexandria database"}, "values": {"unscreened_plasma_energy_of_free_electrons_eV": 4.12, "least_unscreened_plasma_energy_over_polarisations_eV": 3.63, "polarisation_of_plasmon_and_onset": "along c", "lowest_plasmon_eV": 10.99, "interband_onset_eV": null, "reflectance_percent": {"450 nm": 49, "550 nm": 51, "633 nm": 48, "650 nm": 48}, "permittivity_at_633_nm": {"ε1": 7.9, "ε2": 20}, "interband_ε2": {"0.5 eV": 47, "0.75 eV": 27, "1 eV": 18, "1.25 eV": 10, "1.5 eV": 9.5, "2 eV": 20, "3 eV": 11, "5 eV": 9.4}, "colour_CIELAB": {"L*": 76, "a*": -2, "b*": 2, "C*": 3}, "sunlight_absorbed_by_an_opaque_piece_percent": 48, "daylight_through_a_10_nm_film_percent": 23, "width_of_hyperbolic_range_eV": 0.0, "absorption_of_a_small_sphere_in_water_um2_per_um3": {"400 to 700 nm": 16, "700 to 1350 nm": 8.1}, "mean_interband_ε2_from_800_to_2500_nm": 20}, "ground_state": {"method": "r²SCAN", "program": "dft", "energy_above_hull_meV_per_atom": 14, "magnetic_order": "none"}, "notes_on_the_results": {"notes": ["The free electrons' plasma energy is 4.12 eV (3.6 across c and 5.0 along c). The plasmon is given for light polarised along c, where the crystal conducts best. That polarisation's ε₁ first rises through zero at 1.32 eV, but with an ε₂ of 7.3 that is too damped to count as a plasmon. The lowest zero that is sharp, or has little loss, is the plasmon at 10.99 eV.", "Up to 8 eV, the mean ε₂ of the transitions between bands has local peaks of 20 at 2.1 eV and 12 at 4.2 eV. For light polarised along c, the ε₂ of the transitions between bands is already over 1 at 0.3 eV, the lowest energy that is looked at, so no onset is given. A clear window, in which it stays under 1 just above the plasmon, is looked for only where the plasmon lies under 5 eV.", "At 633 nm, depending on the polarisation, it reflects 50% across c and 45% along c, a contrast of 6 points by the unrounded values.", "Between 0.5 and 5 eV, a small sphere of it in water absorbs with its most prominent peak at 1.28 eV, where its cross-section for each volume is 13 μm² per μm³ and ε is −1.6 + 7.4i. By 5 eV that cross-section has risen further, to 53. The sphere's plasmon needs ε₁ near −3.5 and a small ε₂.", "From 2.45 eV to 3.22 eV, ε₁ is negative for one polarisation and positive for another, and that is the widest of several such stretches. But to count as hyperbolic it has to be larger in size than ε₂ in both, and no such range is 0.05 eV wide. Within that stretch it comes nearest at 3.05 eV, where ε is −1.6 + 11i across c and 1.2 + 8.8i along c."]}, "run_times": {"this_property": ["r²SCAN single point with independent-particle optics (5 atoms, 486 k-points, 94 bands, k·p interpolation between the k-points): 46 s on 4 vCPUs (AMD EPYC)."]}}